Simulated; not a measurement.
{"formula": "Na2B2O4(OH)4·6H2O", "space_group": "P-1", "property": "band gap", "method": {"name": "HSE06, without phonons or spin–orbit coupling, but for the values that name the coupling", "program": "dft"}, "notes": ["Coordinates of k are in the reciprocal axes of the conventional cell."], "structure": {"cell": {"a": 6.579, "b": 6.925, "c": 7.149, "alpha": 70.27, "beta": 79.7, "gamma": 65.02}, "sites": [["Na", "1a", 0, 0, 0], ["Na", "1d", 0.5, 0, 0], ["H", "2i", 0.009, 0.6703, 0.499], ["H", "2i", 0.0945, 0.1797, 0.2587], ["H", "2i", 0.1215, 0.5332, 0.2], ["H", "2i", 0.2453, 0.9262, 0.3313], ["H", "2i", 0.3337, 0.5916, 0.1596], ["H", "2i", 0.3342, 0.1288, 0.6463], ["H", "2i", 0.3187, 0.9005, 0.6795], ["H", "2i", 0.3178, 0.4698, 0.9212], ["B", "2i", 0.3087, 0.5089, 0.6305], ["O", "2i", 0.0642, 0.5975, 0.6321], ["O", "2i", 0.1877, 0.0509, 0.2115], ["O", "2i", 0.2017, 0.6126, 0.0975], ["O", "2i", 0.2844, 0.0163, 0.7429], ["O", "2i", 0.3672, 0.7094, 0.5354], ["O", "2i", 0.3884, 0.3647, 0.4969], ["O", "2i", 0.3962, 0.3866, 0.8241]], "relaxed_in": "r²SCAN+rVV10", "starting_structure": "a measured one from the Crystallography Open Database"}, "values": {"band_gap_eV": 6.49, "gap_type": "indirect, but nearly direct", "valence_top_at": "Γ", "conduction_bottom_at": "zone-boundary point k = (0.5, 0, 0)", "least_direct_gap_eV": 6.51, "least_direct_gap_at": "zone-boundary point k = (0.5, 0, 0)", "band_gap_with_spin_orbit_eV": 6.49}, "ground_state": {"method": "r²SCAN+rVV10", "program": "dft", "energy_above_hull_meV_per_atom": 40, "band_gap_eV": 4.82, "magnetic_order": "none"}, "notes_on_the_results": {"notes": ["Spin–orbit coupling doesn't change the gap in r²SCAN on this structure, and so is taken not to change HSE06's.", "The remaining notes are on the crystal's structure and ground state.", "Its volume ends 6% smaller than in the measured structure from which it began. The calculation leaves out thermal and zero-point expansion."], "on_the_method": {"known_error": "In our tests on 19 crystals other than halides to which it gave over 6 eV, HSE06 missed the measured gap, mostly an edge of absorption, by 0.65 eV on average, and was usually too narrow."}}, "run_times": {"this_property": ["HSE06 single point with band energies (34 atoms, 3×3×3 k-mesh, bands at 7 k-points): 21 s on 16 vCPUs (AMD EPYC).", "r²SCAN single point, 2 runs (34 atoms): 7 s (48 k-points) and 15 s (150 k-points) on 16 vCPUs (AMD EPYC).", "r²SCAN single point with band energies, 3 runs (34 atoms, 48 k-points): from 6 s (bands at 30 k-points) to 12 s (bands at 155 k-points) on 16 vCPUs (AMD EPYC), summing to 26 s.", "r²SCAN+SOC single point with band energies (34 atoms, 48 k-points, with a search for the band edges over many further k-points): 20 s on 16 vCPUs (AMD EPYC).", "Together these used 24 vCPU-minutes.", "Of these, the runs added for a study of the band edges with spin–orbit coupling (methods run: r²SCAN, r²SCAN+SOC) used 18 vCPU-minutes.", "A calculation may also rest on runs that weren't added for it."]}}